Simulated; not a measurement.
{"formula": "Sr6ZrO8", "space_group": "Fm-3m", "property": "point defect", "of": {"defect": "F on O's site", "site": ["O", "24e", 0.211, 0, 0]}, "method": {"name": "HSE06 supercell at one k-point, with the atoms held where r²SCAN left them after a search in PBEsol, and corrected for its size", "program": "VASP 6.6.1, with our DFT code for the band gap and the permittivities, and pydefect 0.10.1 for the correction", "known_error": "Twenty donors' levels were 0.13 eV from measured ones on average, but the eight deeper than 0.1 eV were 0.3 off and the worst 1.2."}, "notes": ["Only the nearest neighbours are listed, so longer bonds may be left out.", "The remaining notes are on the crystal's structure and ground state.", "The gap in r²SCAN is typically 20 to 30% too narrow, by our tests."], "caution": "Some of these results are doubtful; see the notes after them.", "values": {"host_band_gap_eV": 5.3, "stable_charges": [1, 0], "further_charges_may_be_stable": true, "transition_levels": [{"charges": "+1/0", "above_valence_band_eV": null, "below_conduction_band_eV": null}]}, "structure": {"cell": {"a": 10.145}, "sites": [["Sr", "24d", 0, 0.25, 0.25], ["Zr", "4a", 0, 0, 0], ["O", "8c", 0.25, 0.25, 0.25], ["O", "24e", 0.211, 0, 0]], "relaxed_in": "r²SCAN", "starting_structure": "a calculated one from the Alexandria database"}, "ground_state": {"method": "r²SCAN", "program": "our DFT code", "energy_above_hull_meV_per_atom": 19, "magnetic_order": "none"}, "notes_on_the_results": {"notes": ["Charges from +1 to −1 were calculated, in a supercell of 60 atoms whose images lie 10.1 Å apart. There, at one mean-value k-point, away from Γ, VASP relaxed eleven defect structures with PBEsol, and then, with r²SCAN, the best at each charge that the defect held. A relaxation stops, often at its first step in the second functional, once it is predicted to gain under 4 meV more in the first or 8 meV in the second, and that gain is counted. One that runs out of steps may have up to 50 meV left. The size correction (after Kumagai and Oba) uses a static permittivity of 13.7. Of two sites it is on the one that is lowest at a charge of +1, by 0.34 eV in PBEsol. Its other charges were started only there, and on another site its levels may differ.", "VASP then ran HSE06 on two of the defect's structures and on the perfect cell, with the atoms held. Those are the states that were stable in r²SCAN or might become so, and the hybrid hasn't tested any other charge. The valence-band top is the perfect cell's highest level, moved by r²SCAN's step from its k-point to the true top, and the gap of 5.3 eV is HSE06's by our DFT code.", "As the Fermi level rises through the gap, the defect's charge goes from +1 to 0. (+1/0) isn't settled: at a charge of 0, the study in r²SCAN, with self-interaction taken out, traps its electron, and the hybrid binds it less than that study does, and by under 0.6 eV if at all, on a structure from that study. It isn't known whether the defect can turn negative.", "Counting from the valence-band top, the study from r²SCAN's energies, in the same gap, has (+1/0) at 4.91 eV. That study's energy at a charge of 0 isn't plain r²SCAN's, whose self-interaction tends to spread a carrier. The trapped electron's energy is taken from its orbital, as calculated in the same structure without that carrier.", "At a charge of +1, it has 1 Zr at 2.42 Å and 4 Sr at 2.64 Å, where O had 1 Zr at 2.14 Å and 4 Sr at 2.57 Å.", "With self-interaction taken out, the study in r²SCAN traps an electron 0.39 eV from the conduction-band bottom, at a charge of 0. Methods can differ by half an eV or more on such a carrier, even on one structure.", "At a charge of −1 the extra electrons spread widely from each of the search's usual starting structures that settled in PBEsol, whose conduction band lies too low. So four distorted starting structures were relaxed again at a k-point where that band lies 0.43 eV higher. None gave a settled structure with those electrons localised in the gap. A DX centre isn't ruled out.", "These further numbers aren't settled. A state at a charge of 0 isn't counted, since a carrier is bound less than in r²SCAN with its self-interaction taken out. If it is counted, then by HSE06's own states, at +1 and 0, (+1/0) lies 0.26 eV inside the conduction band.", "No starting structure put a second electron into the first one's distortion, so a state with two may lie lower than any here, which would deepen its level or add one.", "HSE06 often makes so wide a gap too narrow, by a few tenths of an eV or, in the widest, by over 2 eV, so levels may lie further from one edge or both than is given, and one just inside the true gap may be missed."]}, "run_times": {"this_property": ["Our DFT code, r²SCAN single point (15 atoms, 4×4×4 k-mesh): 7 s on 4 vCPUs (Intel Xeon 6975P-C).", "Our DFT code, HSE06 single point with band energies (15 atoms, 3×3×3 k-mesh, bands at 1 k-point): 19 s on 16 vCPUs (AMD EPYC).", "Our DFT code, r²SCAN single point with band energies (15 atoms, 4×4×4 k-mesh, bands at 4 k-points): 6 s on 4 vCPUs (Intel Xeon).", "Our DFT code, r²SCAN DFPT Γ-point phonons, permittivity and Born charges with their ground state (15 atoms, 4×4×4 k-mesh, further k-points of its own for the field's response): 73 s on 4 vCPUs (AMD EPYC 9R45).", "pydefect, finite-size charge corrections, 15 runs: 2 s each on 4 vCPUs, summing to 30 s.", "Its runs, timed or not, include those on the perfect crystal, and the semilocal search for the defect's structures."]}}